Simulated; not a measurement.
{"formula": "Mg8Pd2Ga", "space_group": "Cm", "property": "optical response and colour of a metal", "method": {"name": "r²SCAN", "program": "dft", "known_error": "In our tests on 21 metals, its reflectance near 633 nm missed the measured one by 4 percentage points in the median, but by 19 to 28 in copper, TiN and AuAl₂, and in an earlier test by 38 in VN."}, "notes": ["The spectrum is that of independent particles, without local fields or spin–orbit coupling. The free electrons' damping isn't calculated, but taken as 0.1 eV. The transitions between bands are smeared by 0.1 eV, and their lifetimes, which would smooth peaks and dips, are left out.", "A reflectance is a flat surface's at normal incidence, and the colour is that of its mirror reflection in daylight. They and ε are means over polarisations. The film is free-standing and has that mean ε, and the sunlight is AM1.5G. The sphere is far smaller than the wavelength, and a value for a range is a mean over photon energy.", "The lowest plasmon is taken as the first energy at which ε₁ rises through zero with an ε₂ under 2, or under 5 if that zero is sharp. The strongest peak of energy loss can lie far higher. Over 8 eV ε₁ often grazes zero, so the plasmon can be many eV wide, and another zero could have counted. Its energy hasn't been tested against measurement."], "caution": "The crystal's structure or ground state is in some doubt; see the notes after the results.", "structure": {"cell": {"a": 15.366, "b": 4.528, "c": 6.635, "beta": 113.61}, "sites": [["Mg", "2a", 0, 0, 0], ["Mg", "2a", 0.0446, 0, 0.5623], ["Mg", "2a", 0.2034, 0, 0.0653], ["Mg", "2a", 0.3572, 0, 0.8624], ["Mg", "2a", 0.41, 0, 0.38], ["Mg", "2a", 0.6124, 0, 0.2521], ["Mg", "2a", 0.6876, 0, 0.732], ["Mg", "2a", 0.8236, 0, 0.5224], ["Pd", "2a", 0.2035, 0, 0.4756], ["Pd", "2a", 0.5269, 0, 0.8034], ["Ga", "2a", 0.8458, 0, 0.1245]], "relaxed_in": "r²SCAN", "starting_structure": "a calculated one from the Alexandria database"}, "values": {"unscreened_plasma_energy_of_free_electrons_eV": 5.16, "least_unscreened_plasma_energy_over_polarisations_eV": 4.36, "polarisation_of_plasmon_and_onset": "in the direction in which the crystal conducts best", "lowest_plasmon_eV": 11.9, "interband_onset_eV": null, "reflectance_percent": {"450 nm": 73, "550 nm": 76, "633 nm": 75, "650 nm": 74}, "permittivity_at_633_nm": {"ε1": -19, "ε2": 22}, "interband_ε2": {"0.5 eV": 146, "0.75 eV": 67, "1 eV": 37, "1.25 eV": 29, "1.5 eV": 27, "2 eV": 21, "3 eV": 7.0, "5 eV": 2.6}, "plasmonic_quality_−ε1/ε2_at_633_nm": 0.87, "colour_CIELAB": {"L*": 90, "a*": -1, "b*": 1, "C*": 2}, "sunlight_absorbed_by_an_opaque_piece_percent": 24, "daylight_through_a_10_nm_film_percent": 21, "width_of_hyperbolic_range_eV": 0.0, "absorption_of_a_small_sphere_in_water_um2_per_um3": {"400 to 700 nm": 13, "700 to 1350 nm": 3.4}, "mean_interband_ε2_from_800_to_2500_nm": 52}, "ground_state": {"method": "r²SCAN", "program": "dft", "energy_above_hull_meV_per_atom": 23, "magnetic_order": "none"}, "notes_on_the_results": {"notes": ["The free electrons' plasma energy is 5.16 eV (5.6 along b, 5.5 at 5° from c and 4.4 nearly perpendicular to the bc plane). The plasmon is given for light polarised in the direction in which the crystal conducts best. With the transitions between bands, the lowest plasmon lies at 11.90 eV, where that polarisation's ε₁ rises through zero and ε₂, with the free electrons' part, is 0.56.", "For light polarised in the direction in which the crystal conducts best, the ε₂ of the transitions between bands is already over 1 at 0.3 eV, the lowest energy that is looked at, so no onset is given. A clear window, in which it stays under 1 just above the plasmon, is looked for only where the plasmon lies under 5 eV.", "At 633 nm, depending on the polarisation, the reflectance runs from 72 to 77%, a contrast of 4 points by the unrounded values.", "The absorption of a small sphere of it in water has no strong, clear peak between 0.5 and 5 eV, but rises to 204 μm² per μm³ by 5 eV. The sphere's plasmon needs ε₁ near −3.5 and a small ε₂.", "The remaining notes are on the crystal's structure and ground state.", "The crystal's relaxation began in space group P1 with 11 atoms in the primitive cell, and ended within 0.03 Å of the higher symmetry of space group Cm.", "Started from a learned potential's guess instead, DFT relaxes the crystal into another form, with space group C2/m and 19.13 Å³ per atom, which is 7 meV per atom lower, and which the energy above the hull doesn't count."]}, "run_times": {"this_property": ["r²SCAN single point with independent-particle optics (11 atoms, 330 k-points, 165-point k-mesh for the optics, 139 bands, k·p interpolation between the k-points): 77 s on 16 vCPUs (AMD EPYC)."]}}